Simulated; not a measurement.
{"material": "amorphous Ge₂₀Sb₂₀Sn₁₃S₄₇", "family": "selector and phase-change alloys", "design": {"base": "S", "second": "Sn", "second_percent": 13, "third": "Sb", "third_percent": 20, "fourth": "Ge", "fourth_percent": 20}, "nominal_atomic_percent": {"Ge": 20.0, "S": 47.0, "Sb": 20.0, "Sn": 13.0}, "method": "One cell of this glass, which learned potentials quenched from the melt and DFT then relaxed. One cell's values scatter about the glass's. The melts were cooled under a load, which was chosen to bring six trial glasses near their measured densities. So fast a quench leaves more disorder than a real glass has, and the composition may really crystallise or unmix. VASP then calculated the cells in r²SCAN+rVV10 at one k-point, without spin. A cell counts as relaxed if no force is over 0.15 eV/Å. A learned potential proposes how the ions follow a strain or a field, and directions in which it slides are pinned. That can leave one cell's modulus a fifth too high. The moduli are Voigt's averages, an upper bound. Neighbours are counted within 0.4 Å of the sum of their covalent radii but not across four-membered rings, and their means are over the atoms. The mean bond length averages each kind of bond's median. The formation energy is from the elements' crystals and molecules, whose runs had their own cutoff and k-meshes, with no correction. The electrons' responses are plain r²SCAN's. The spectrum is of independent electrons on a finer mesh, with the empty bands raised by HSE06's shift. Tauc's line is fitted where α is 100,000 to 400,000 per cm. The index is at 1550 nm, from that spectrum alone. The index leaves out the defects' absorption, below the Tauc gap or under 0.25 eV in r²SCAN. A nearly gapless cell's index can be a fifth from the others'.", "check_against_measurements": {"summary": "Against measurements on chalcogenide films and glasses, this method's mean error, and its root-mean-square error in a change, were: density 3% low and 4% (32 cases, and 1 with no value); Young's modulus 14% low and 20% (32 cases); index 7% high and 11% (18 cases); dielectric constant κ 4% high and 24% (8 cases, and 2 with no value); Tauc gap 22% low and 29% (27 cases). Over amorphous materials of all sorts, they were 1% high and 2% for 50 bond lengths, and 1% high and 13% for 53 coordination numbers. Between like materials the Tauc gap did no better than predicting no change. There were too few cases to judge dielectric constant κ. No formation energy or thermal conductivity was compared.", "properties": {"density": {"bar": "met", "least_change_taken_as_resolved": "10%"}, "Young's modulus": {"bar": "missed, with an error in a change of 20%, against a bar of 13% and 44% for predicting no change", "least_change_taken_as_resolved": "22%"}, "refractive index": {"bar": "missed, with an error in a change of 11%, against a bar of 3.5% and 22% for predicting no change", "least_change_taken_as_resolved": "13%"}, "mean bond length": {"bar": "missed, with an error in a change of 2.7% among films, against a bar of 2% and 22% for predicting no change", "least_change_taken_as_resolved": "4%"}, "mean coordination number": {"bar": "missed, with an error in a change of 13% (15% among films), against a bar of 10% and 69% for predicting no change", "least_change_taken_as_resolved": "17%"}}, "failed": {"Tauc gap, between like materials": "an error in a change of 29%, against a bar of 9% and 24% for predicting no change"}}, "atoms_in_the_cell": {"Ge": 20, "S": 47, "Sb": 20, "Sn": 13}, "density_g_per_cm3": 4.262, "youngs_modulus_gpa": 25.108, "mean_coordination": 2.84, "mean_bond_length_angstrom": 2.52, "formation_energy_ev_per_atom": -0.215, "bulk_modulus_gpa": 19.598, "shear_modulus_gpa": 9.759, "failures": [], "structure_from_the_learned_potential": {"cubic_cell_side_angstrom": 13.818, "positions_angstrom": {"Ge": [[10.399, 1.363, 1.927], [12.49, 3.404, 10.005], [11.254, 1.994, 12.832], [2.032, 5.681, 1.048], [1.533, 12.142, 11.818], [3.574, 6.121, 11.388], [10.504, 6.966, 0.729], [11.357, 9.388, 1.074], [2.626, 1.999, 5.884], [11.018, 6.945, 11.304], [13.237, 5.559, 7.452], [5.937, 9.206, 6.365], [10.584, 4.999, 9.783], [12.116, 10.485, 11.309], [5.968, 12.661, 7.874], [7.907, 9.455, 0.274], [5.158, 10.475, 4.344], [4.819, 0.036, 13.631], [3.909, 12.522, 5.086], [1.648, 5.237, 4.234]], "S": [[4.258, 5.867, 1.521], [1.1, 7.613, 1.411], [0.004, 11.525, 10.305], [3.255, 4.039, 5.347], [12.389, 1.652, 8.616], [10.044, 5.171, 4.091], [4.184, 8.153, 7.208], [11.558, 0.17, 0.28], [10.989, 5.606, 7.675], [2.422, 7.667, 10.281], [0.497, 1.332, 5.658], [12.214, 6.277, 13.074], [4.057, 0.867, 4.513], [6.967, 13.155, 5.938], [10.149, 3.272, 0.556], [9.264, 7.776, 12.556], [0.204, 7.628, 7.558], [1.249, 3.951, 2.179], [6.835, 10.361, 2.873], [3.838, 12.238, 7.325], [1.79, 11.908, 4.554], [4.266, 12.507, 1.566], [6.808, 10.468, 8.107], [13.392, 4.663, 5.415], [2.792, 13.429, 10.564], [12.835, 10.286, 13.401], [6.158, 7.828, 10.578], [8.825, 2.655, 7.848], [1.026, 13.272, 13.65], [9.647, 10.892, 1.033], [6.655, 5.084, 5.892], [10.334, 11.691, 10.884], [13.18, 2.75, 12.06], [7.262, 10.761, 12.286], [1.824, 5.229, 12.652], [0.393, 4.618, 9.239], [2.852, 1.757, 8.045], [2.613, 10.366, 12.716], [10.21, 0.127, 5.294], [9.65, 1.619, 11.374], [7.989, 2.326, 4.347], [3.538, 9.262, 3.31], [12.071, 8.553, 10.15], [12.791, 9.985, 2.744], [6.768, 0.96, 0.55], [9.303, 9.966, 5.158], [12.094, 2.233, 3.185]], "Sb": [[1.236, 8.11, 5.346], [8.063, 7.71, 5.756], [4.493, 7.044, 3.766], [12.349, 11.541, 6.628], [2.126, 11.44, 1.128], [5.428, 7.12, 13.032], [5.412, 2.84, 11.424], [7.222, 7.859, 2.968], [11.736, 12.335, 3.96], [6.639, 0.319, 9.95], [4.193, 4.468, 9.384], [5.539, 3.071, 1.28], [1.212, 10.689, 6.64], [6.522, 6.096, 8.518], [8.117, 4.038, 9.842], [12.474, 7.904, 4.066], [11.208, 8.939, 6.448], [4.977, 12.334, 11.372], [6.961, 4.663, 13.077], [3.312, 2.214, 13.365]], "Sn": [[10.047, 0.522, 9.036], [11.865, 4.724, 2.28], [0.908, 0.12, 8.062], [9.125, 12.025, 6.849], [8.408, 13.753, 3.371], [0.664, 7.947, 12.632], [10.726, 3.035, 5.546], [8.353, 9.381, 10.393], [9.106, 12.817, 12.913], [4.164, 9.364, 9.514], [6.513, 2.477, 6.49], [7.621, 4.685, 3.513], [0.329, 0.209, 3.357]]}}, "structure_relaxed_by_dft": {"cubic_cell_side_angstrom": 13.93, "positions_angstrom": {"Ge": [[10.526, 1.283, 1.955], [12.576, 3.573, 10.03], [11.279, 2.05, 12.904], [2.019, 5.805, 1.142], [1.383, 12.681, 12.027], [3.457, 6.063, 11.602], [10.373, 7.238, 0.548], [11.128, 9.662, 0.952], [2.835, 1.792, 5.848], [11.213, 7.599, 10.872], [13.541, 5.477, 7.372], [5.915, 9.085, 6.547], [10.927, 5.402, 9.677], [12.359, 10.752, 11.408], [5.892, 12.585, 8.036], [7.486, 9.731, 0.259], [5.159, 10.374, 4.576], [4.965, 13.918, 13.785], [3.845, 12.408, 5.087], [1.944, 5.171, 4.427]], "S": [[4.28, 5.929, 1.472], [1.044, 7.721, 1.484], [13.451, 12.598, 10.786], [3.586, 3.792, 5.309], [12.514, 1.83, 8.669], [10.271, 5.114, 4.03], [4.176, 7.999, 7.405], [11.595, 0.204, 0.198], [11.283, 5.558, 7.441], [2.341, 7.617, 10.467], [0.724, 1.139, 5.764], [11.972, 6.64, 12.838], [4.2, 0.585, 4.461], [7.029, 13.425, 6.241], [10.171, 3.227, 0.637], [8.77, 8.103, 12.973], [0.514, 7.488, 7.234], [1.34, 4.092, 2.38], [6.924, 10.528, 3.26], [3.727, 12.07, 7.374], [1.789, 11.866, 4.34], [4.451, 12.319, 1.408], [6.766, 10.448, 8.163], [13.802, 4.435, 5.428], [2.706, 0.072, 10.847], [12.881, 10.405, 13.558], [6.209, 7.673, 10.661], [8.882, 2.858, 8.047], [1.136, 13.505, 0.149], [9.424, 11.166, 0.96], [6.838, 5.379, 5.657], [10.281, 11.331, 10.94], [13.164, 2.943, 12.154], [7.128, 10.931, 12.133], [1.729, 5.214, 12.903], [0.479, 4.698, 9.298], [3.339, 1.586, 7.981], [2.305, 10.681, 12.512], [10.344, 0.083, 5.579], [9.687, 1.738, 11.435], [8.206, 2.325, 4.468], [3.613, 9.168, 3.448], [12.982, 8.991, 10.166], [12.522, 10.036, 2.768], [6.876, 0.918, 0.713], [9.275, 10.338, 5.406], [12.228, 2.223, 3.219]], "Sb": [[0.571, 7.888, 4.75], [8.06, 7.601, 5.842], [4.711, 6.98, 3.743], [12.662, 11.681, 6.59], [2.203, 11.428, 1.006], [5.424, 7.077, 13.088], [5.683, 2.82, 11.57], [7.456, 8.121, 3.034], [11.791, 12.505, 4.009], [6.648, 0.241, 9.995], [4.192, 4.351, 9.67], [5.643, 3.07, 1.344], [1.169, 10.312, 6.189], [6.424, 6.044, 8.73], [8.429, 4.363, 10.054], [11.674, 8.109, 4.128], [11.091, 9.278, 6.714], [5.04, 12.44, 11.523], [7.089, 4.741, 13.27], [3.516, 2.227, 13.447]], "Sn": [[10.234, 0.776, 9.087], [12.002, 4.667, 2.149], [1.637, 13.713, 8.373], [9.16, 12.168, 7.213], [8.623, 13.786, 3.568], [0.495, 7.996, 12.761], [10.88, 3.015, 5.602], [8.857, 9.088, 10.513], [8.904, 12.845, 12.702], [4.179, 9.239, 9.668], [6.67, 2.2, 6.609], [7.823, 4.646, 3.401], [0.327, 0.246, 3.409]]}}, "run_times": ["melt and quench on a learned NEP in LAMMPS, and an anneal on PET-MAD-S 1.6, 6 runs (100 atoms): 865 to 915 s each on 4 vCPUs (Intel Xeon).", "r²SCAN+rVV10 relaxation in VASP, 6 runs (100 atoms): 607 to 2,841 s each on 16 vCPUs (AMD EPYC, Intel Xeon).", "r²SCAN response to a field in VASP, 4 runs (100 atoms): 2,411 to 5,548 s each on 16 vCPUs (AMD EPYC, Intel Xeon).", "r²SCAN+rVV10 force constants in VASP, 4 runs (100 atoms): 430 to 770 s each on 16 vCPUs (AMD EPYC, Intel Xeon).", "r²SCAN+rVV10 elastic constants in VASP, 6 runs (100 atoms): 503 to 1,219 s each on 16 vCPUs (AMD EPYC, Intel Xeon).", "HSE06 levels in VASP, 4 runs (100 atoms): 139 to 270 s each on 16 vCPUs (AMD EPYC, Intel Xeon).", "r²SCAN optical spectrum in VASP, 4 runs (100 atoms): 383 to 882 s each on 16 vCPUs (AMD EPYC, Intel Xeon)."]}